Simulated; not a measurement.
{"what": "The passage of one Sn atom through monolayer 1T-TiS₂ with one S vacancy in the upper face.", "series": ["Metals through monolayer 1T-TiS₂ with one S vacancy in the upper face (the metal changes)", "Sn through openings in monolayer 1T-TiS₂ (the opening changes)", "Sn through sheets with one chalcogen vacancy in the upper face (the sheet changes)"], "method": "Plane-wave PAW DFT in our DFT code, with a smooth cutoff about 360 eV, Gaussian smearing of 0.05 eV, a dipole correction and a search for lower electronic states at each minimum and top. Structures, and every value that names no other method, are from r²SCAN+rVV10 on a shifted 2×2 k-mesh, at its own lattice constant. The values of HSE06+rVV10, rev-vdW-DF2, RPBE are single points at those structures, and not their own minima or saddles. HSE06's rVV10 has our DFT code's own fitted damping. RPBE has no dispersion. Each value under energies includes the change that r²SCAN+rVV10 gave on a shifted 4×4 k-mesh. The periodic cell is neutral, with one guest, and the sheet free-standing, with no substrate, metal film or field. Energies are static, with no zero-point or thermal terms, and with collinear spin and no spin–orbit coupling.", "search": "The learned potential PET-MAD-S 1.6 proposed the structures: it dropped the atom on up to ten spots of each face (or of one, where they're alike) and put it at 16 random places in the sheet, all within 2.6 Å of the defect's middle, and relaxed 7 ways through, of which 3 had their minima relaxed in DFT. The minima and tops given here were then relaxed in r²SCAN+rVV10, with every atom free and the cell fixed, the tops by a climbing elastic band. The atom was also dropped into the widest channel in r²SCAN+rVV10 itself. The path is the lowest over all those hops, which may be joined through copies by symmetry. Hops that looked far lower than the highest weren't climbed. No path was tried on which the atom stays behind in place of one of the sheet's, so a lower route may exist. The landings and the path were chosen on the coarser k-mesh. In choosing the deepest minimum, three more within 0.15 eV of the lowest were also compared on the finer one.", "lab_check": "The barriers are unchecked, as we found no measured one for a metal's passage through a known opening. Against related measurements, mostly on supported sheets or bulk crystals, r²SCAN+rVV10 missed two of our marks. Taking a top under the free atom's energy plus 0.3 eV as passable, it gave 4 of 5 reported outcomes (3 of them inferred with DFT's help), but not the only one that was blocked, Au at bilayer silica. For K on graphene it gave a binding 46% (0.46 eV) stronger, and a height just over 7% lower, than those on graphite, against marks of 25% and 7%. It met our marks on 6 bond lengths in graphene's holes (1.2% off on average; 4 are EXAFS fits of N-doped carbon powders) and on adatoms' sites and magnetism (5 of 6 right, but not Co's site).", "known_errors": "The search can miss a lower path or minimum. A second one, with other random starts and twice the effort, moved 5 of 58 random cases' barriers by over 0.1 eV: one down by 0.4 eV (53%), and four up by 8 to 14%. Another learned potential led DFT to a barrier over 0.1 eV lower in 2 of 27 (by 4 to 5%), and to such a deeper minimum in 1 of 28 (by 7% of its binding). Cells about twice as large moved 10 barriers by 0.05 eV on average (1.5% of their mean, but 45% of the smallest), and their binding energies by up to 7%, though the cases that depend most on the k-mesh weren't among them. In 4 cases VASP, on the same structures, differed by up to 0.02 eV in the barrier (at most 8%) and up to 0.13 eV in the binding energy (29% of that one).", "definitions": "A minimum counts if the guest has pulled none of the sheet's atoms from its place and lies within 3.4 Å of the defect's axis, or else only where no other was found. A landing is the lowest such one that an atom dropped from that side relaxed into, which can lie within the sheet, or at which the proposed paths stopped at over 1.9 Å from the middle on that side, if the way from there has the same top. A barrier is the path's top over that landing, so it leaves out the energy to get away again afterwards. The binding energy is the free atom's and the empty sheet's, less that of the deepest minimum that counts, which needn't lie on the path. A height is over the sheet's middle plane, as that lies about the atom. The solid metal is β-Sn.", "empty_sheet": {"cell": "Ti16S31", "unstrained_lattice_constant_A": 3.411, "faces_are_alike": false, "widest_straight_channel_radius_to_the_nuclei_A": 1.9, "cell_moment_muB": {"r²SCAN+rVV10": 1.98, "HSE06+rVV10": 2.0, "rev-vdW-DF2": 1.12, "RPBE": 1.4}, "work_function_of_the_upper_face_eV": 5.68, "about": "This is the lowest form that was found from starts near the plain cut. One whose atoms have hopped to other sites could be lower.", "largest_move_as_the_opening_relaxed_A": 0.4}, "free_atom_moment_muB": {"r²SCAN+rVV10": 2.0, "HSE06+rVV10": 2.0, "rev-vdW-DF2": 2.0, "RPBE": 2.0}, "energies": {"barrier_from_above_eV": {"r²SCAN+rVV10": 3.28, "HSE06+rVV10": 2.93, "rev-vdW-DF2": 3.24, "RPBE": 3.19}, "barrier_from_below_eV": {"r²SCAN+rVV10": 3.28, "HSE06+rVV10": 3.01, "rev-vdW-DF2": 3.15, "RPBE": 3.23}, "binding_energy_eV": {"r²SCAN+rVV10": 3.24, "HSE06+rVV10": 3.25, "rev-vdW-DF2": 3.25, "RPBE": 2.63}, "top_over_the_free_atom_eV": {"r²SCAN+rVV10": 0.08, "HSE06+rVV10": -0.14, "rev-vdW-DF2": -0.08, "RPBE": 0.62}, "top_over_the_deepest_minimum_eV": {"r²SCAN+rVV10": 3.32, "HSE06+rVV10": 3.11, "rev-vdW-DF2": 3.17, "RPBE": 3.26}, "deepest_minimum_over_the_solid_metal_eV": {"r²SCAN+rVV10": 0.15}, "top_over_the_solid_metal_eV": {"r²SCAN+rVV10": 3.47}, "deepest_minimum_over_an_adatom_on_the_perfect_sheet_eV": {"r²SCAN+rVV10": 0.21, "HSE06+rVV10": -0.11, "rev-vdW-DF2": 0.27, "RPBE": 0.26}, "top_over_an_adatom_on_the_perfect_sheet_eV": {"r²SCAN+rVV10": 3.52, "HSE06+rVV10": 3.01, "rev-vdW-DF2": 3.44, "RPBE": 3.51}}, "agreement": {"barrier_from_above": "The 4 functionals span 0.35 eV (11% of r²SCAN+rVV10's value), and agree on the sign.", "binding_energy": "The 4 functionals span 0.62 eV (19% of r²SCAN+rVV10's value), and agree on the sign.", "top_over_the_free_atom": "The 4 functionals span 0.76 eV, and differ in sign."}, "rates": {"about": "log₁₀ of the passages a second of an atom at the upper landing, by Arrhenius's law with an assumed, and not calculated, attempt frequency of 10¹³ per second. It leaves out getting away on the far side, and the atom's leaving by easier ways.", "at_100_C": {"r²SCAN+rVV10": -31.3, "HSE06+rVV10": -26.6, "rev-vdW-DF2": -30.8, "RPBE": -30.1, "spread_in_decades": 4.7}, "at_400_C": {"r²SCAN+rVV10": -11.6, "HSE06+rVV10": -8.9, "rev-vdW-DF2": -11.3, "RPBE": -10.9, "spread_in_decades": 2.6}}, "landing_from_above": {"height_A": 2.4, "nearest_neighbours_A": {"S": [2.63, 2.63], "Ti": [3.17, 3.18]}, "guest_hirshfeld_moment_muB": 0.09, "guest_bader_charge_e": 0.59, "largest_move_of_a_sheet_atom_A": 0.2, "cell_moment_muB": {"r²SCAN+rVV10": 1.17, "HSE06+rVV10": 2.0, "rev-vdW-DF2": 0.69, "RPBE": 0.96}, "about_the_moments": "On the finer k-mesh r²SCAN+rVV10 gives the cell 1.79 μB, so these moments, and the splitting of any levels, come partly from the coarser one.", "work_function_of_the_upper_face_eV": 5.39}, "landing_from_below": {"height_A": -3.12, "nearest_neighbours_A": {"S": [2.57, 2.57, 2.65], "Ti": [3.16]}, "guest_hirshfeld_moment_muB": 0.01, "guest_bader_charge_e": 1.09, "largest_move_of_a_sheet_atom_A": 0.38, "cell_moment_muB": {"r²SCAN+rVV10": 3.02, "HSE06+rVV10": 2.0, "rev-vdW-DF2": 2.67, "RPBE": 2.89}, "about_the_moments": "On the finer k-mesh r²SCAN+rVV10 gives the cell 3.81 μB, so these moments, and the splitting of any levels, come partly from the coarser one.", "work_function_of_the_upper_face_eV": 5.59}, "deepest_minimum": {"height_A": -3.02, "nearest_neighbours_A": {"S": [2.57, 2.57, 2.57]}, "guest_hirshfeld_moment_muB": 0.0, "guest_bader_charge_e": 1.14, "largest_move_of_a_sheet_atom_A": 0.17, "cell_moment_muB": {"r²SCAN+rVV10": 3.91, "HSE06+rVV10": 2.0, "rev-vdW-DF2": 2.97, "RPBE": 3.16}, "about_the_moments": "On so coarse a k-mesh a hybrid can give a sheet with little or no gap a false moment.", "work_function_of_the_upper_face_eV": 5.59}, "top_of_the_path": {"height_A": -1.78, "nearest_neighbours_A": {"S": [2.37, 2.37, 2.41]}, "guest_hirshfeld_moment_muB": 0.34, "guest_bader_charge_e": 1.15, "sheet_bonds_opened": ["S–Ti from 2.41 to 4.42 Å", "S–Ti from 2.41 to 4.43 Å"], "sheet_bonds_made": ["S–Ti from 3.98 to 2.31 Å"], "largest_move_of_a_sheet_atom_A": 1.72, "cell_moment_muB": {"r²SCAN+rVV10": 2.01, "HSE06+rVV10": 2.0, "rev-vdW-DF2": 2.63, "RPBE": 3.2}, "work_function_of_the_upper_face_eV": 5.56, "energy_of_bending_the_sheet_alone_eV": 4.56}, "path": {"about": "From above to below, in r²SCAN+rVV10, without the finer mesh. Energies count from the landing from above, and the images' include the smearing's entropy.", "steps": [{"minimum_eV": 0.0, "height_A": 2.4, "nearest_neighbours_A": {"S": [2.63, 2.63], "Ti": [3.17, 3.18]}}, {"hop": "climbed", "top_eV": 2.24, "images_height_A": [2.4, 2.18, 1.68, 1.34, 1.12, 0.9, 0.5, 0.06], "images_eV": [0.02, 0.26, 1.0, 1.42, 1.86, 2.24, 1.95, 1.69], "images_cell_moment_muB": [1.9, 2.0, 2.9, 2.0, 2.0, 2.0, 1.8, 4.0]}, {"minimum_eV": 1.68, "height_A": 0.06, "nearest_neighbours_A": {"S": [2.5, 2.5], "Ti": [2.86, 3.14, 3.14]}}, {"hop": "climbed", "top_eV": 3.3, "images_height_A": [0.06, -0.7, -1.78, -2.79, -3.1, -3.14, -3.11, -3.1, -3.02], "images_eV": [1.69, 2.0, 3.31, 1.84, 1.55, 0.55, 0.01, 0.32, 0.0], "images_cell_moment_muB": [4.0, 4.0, 4.0, 4.0, 4.0, 4.0, 4.0, 4.0, 3.9], "its_dips_relaxed": [{"minimum_eV": 0.02, "height_A": -3.12, "nearest_neighbours_A": {"S": [2.56, 2.57, 2.65], "Ti": [3.17]}}]}, {"minimum_eV": 0.0, "height_A": -3.02, "nearest_neighbours_A": {"S": [2.57, 2.57, 2.57]}}, {"hop": "not climbed, as it looked far lower than the highest"}, {"minimum_eV": -0.01, "height_A": -3.12, "nearest_neighbours_A": {"S": [2.57, 2.57, 2.65], "Ti": [3.16]}}], "crosses_this_far_from_the_axis_A": 1.2, "higher_paths_tops_eV": [3.42, 3.45]}, "structures": {"about": "Cartesian positions in Å, from r²SCAN+rVV10, of the guest and of 24 of the sheet's atoms about its way.", "cell": [[13.645, 0.0, 0.0], [-6.822, 11.817, 0.0], [0.0, 0.0, 17.0]], "empty": ["Ti -1.99 1.11 -0.25", "S -1.68 -0.97 -1.39", "S -1.72 2.87 1.35", "S -3.55 2.06 -1.51", "Ti -0.02 -2.27 -0.25", "S 1.62 -2.92 1.35", "S 0.01 -4.10 -1.51", "Ti 2.00 1.15 -0.21", "S 3.35 0.04 1.37", "S 1.65 -0.95 -1.35", "Ti 0.01 3.92 -0.02", "S 1.71 2.89 1.37", "S 0.00 1.90 -1.35", "S -1.72 4.93 -1.38", "Ti 3.41 -1.94 -0.01", "Ti 5.22 0.99 0.05", "S 5.14 -0.98 -1.38", "Ti 3.46 4.02 0.05", "S 5.12 2.96 1.47", "S 3.56 2.05 -1.51", "S 1.72 4.94 -1.39", "S -3.34 0.03 1.36", "Ti -3.42 -1.97 0.00", "S -1.64 -2.91 1.36"], "landing_from_above": ["Sn 0.01 1.01 2.26", "Ti -1.85 1.07 -0.32", "S -1.67 -0.99 -1.43", "S -1.65 2.86 1.38", "S -3.54 2.06 -1.48", "Ti 0.00 -2.25 -0.21", "S 1.64 -2.89 1.38", "S 0.00 -4.09 -1.46", "Ti 1.85 1.07 -0.32", "S 3.27 0.04 1.34", "S 1.67 -0.99 -1.43", "Ti 0.00 4.01 -0.09", "S 1.65 2.86 1.38", "S 0.00 2.01 -1.51", "S -1.74 4.96 -1.40", "Ti 3.42 -1.97 -0.01", "Ti 5.16 0.99 0.08", "S 5.12 -0.96 -1.37", "Ti 3.45 3.96 0.04", "S 5.08 2.94 1.49", "S 3.54 2.06 -1.49", "S 1.74 4.96 -1.40", "S -3.27 0.04 1.34", "Ti -3.42 -1.97 -0.01", "S -1.64 -2.90 1.38"], "landing_from_below": ["Sn -1.62 0.94 -3.01", "Ti -2.06 1.19 0.12", "S -1.68 -0.90 -1.21", "S -1.72 3.00 1.51", "S -3.50 2.02 -1.47", "Ti 0.08 -2.33 -0.22", "S 1.68 -2.94 1.34", "S 0.01 -4.10 -1.54", "Ti 2.06 1.10 -0.22", "S 3.38 0.01 1.34", "S 1.66 -0.96 -1.41", "Ti 0.00 4.07 0.07", "S 1.69 2.85 1.32", "S -0.06 1.90 -1.21", "S -1.69 4.92 -1.40", "Ti 3.42 -1.98 -0.07", "Ti 5.25 0.99 0.00", "S 5.15 -0.99 -1.45", "Ti 3.47 4.02 0.02", "S 5.13 2.95 1.42", "S 3.56 2.04 -1.54", "S 1.69 4.93 -1.39", "S -3.46 -0.02 1.51", "Ti -3.52 -2.04 0.07", "S -1.62 -2.89 1.32"], "deepest_minimum": ["Sn 0.00 0.00 -3.05", "Ti -2.04 1.18 -0.15", "S -1.65 -0.95 -1.32", "S -1.69 2.91 1.37", "S -3.55 2.05 -1.51", "Ti 0.00 -2.36 -0.15", "S 1.67 -2.92 1.37", "S 0.00 -4.10 -1.51", "Ti 2.04 1.18 -0.14", "S 3.36 0.01 1.37", "S 1.65 -0.95 -1.32", "Ti 0.00 4.08 0.04", "S 1.69 2.91 1.37", "S 0.00 1.91 -1.32", "S -1.70 4.94 -1.41", "Ti 3.54 -2.04 0.04", "Ti 5.23 0.98 0.05", "S 5.13 -0.99 -1.41", "Ti 3.47 4.03 0.05", "S 5.12 2.96 1.45", "S 3.55 2.05 -1.51", "S 1.70 4.94 -1.41", "S -3.37 0.01 1.37", "Ti -3.53 -2.04 0.04", "S -1.67 -2.92 1.37"], "top_of_the_path": ["Sn 1.52 0.88 -1.67", "Ti -2.05 1.18 -0.29", "S -1.55 -0.90 -1.39", "S -1.74 2.89 1.30", "S -3.65 2.06 -1.55", "Ti 0.00 -2.36 -0.29", "S 1.64 -2.95 1.30", "S -0.04 -4.19 -1.55", "Ti 2.99 1.73 1.07", "S 3.55 -0.35 1.56", "S 1.80 -1.47 -1.74", "Ti -0.18 4.16 -0.04", "S 1.47 3.25 1.56", "S -0.38 2.29 -1.74", "S -1.86 4.96 -1.48", "Ti 3.52 -2.23 -0.04", "Ti 5.38 0.68 0.04", "S 5.13 -1.07 -1.44", "Ti 3.28 4.32 0.04", "S 4.96 2.87 1.48", "S 3.56 2.06 -1.20", "S 1.64 4.98 -1.44", "S -3.32 0.04 1.33", "Ti -3.37 -1.94 -0.08", "S -1.63 -2.89 1.32"]}, "run_times": ["relaxation with r²SCAN+rVV10 in our DFT code (3 atoms): 6 s on 8 vCPUs (AMD EPYC).", "starting structures, relaxed by the learned potential PET-MAD-S 1.6 (47 atoms): 35 s on 4 vCPUs (AMD EPYC).", "r²SCAN+rVV10 relaxations in our DFT code, with searches for lower electronic states, 27 runs (47 to 48 atoms): 149 to 925 s each on 16 vCPUs (AMD EPYC, AMD EPYC 9755, Intel Xeon).", "a search for resting places and paths, by the learned potential PET-MAD-S 1.6 (48 atoms): 579 s on 8 vCPUs (Intel Xeon).", "r²SCAN+rVV10 climbing elastic band in our DFT code, with a search for lower electronic states at its top, 5 runs (48 atoms): 1,139 to 3,776 s each on 16 vCPUs (AMD EPYC, Intel Xeon).", "single points in our DFT code, with searches for lower electronic states, by r²SCAN+rVV10, rev-vdW-DF2, RPBE, 8 runs (1 to 48 atoms): 251 to 1,339 s each on 16 vCPUs (AMD EPYC, AMD EPYC 9755, Intel Xeon).", "HSE06+rVV10 single point in our DFT code, started from r²SCAN+rVV10's, with searches for lower electronic states, 5 runs (1 to 48 atoms): 27 to 95 s each on one H100.", "single points in our DFT code, with searches for lower electronic states, by r²SCAN+rVV10 (47 atoms): 277 s on 16 vCPUs (AMD EPYC).", "HSE06+rVV10 single point in our DFT code, started from r²SCAN+rVV10's, with searches for lower electronic states (47 atoms): 37 s on one H200.", "r²SCAN+rVV10 relaxation of the solid metal in our DFT code (2 atoms): 25 s on 8 vCPUs (AMD EPYC 9755)."]}